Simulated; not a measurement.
{"series": "CH3C(CH)O* → CH3CO* + CH*, on the clean faces of conductors", "what_changes": "the face", "about": "These values are gathered from the members' own records, and the series may have further members that aren't given here. A pair of members is compared in the methods that have both. The methods disagree on it if two put it in opposite orders, each by more than any stated margin, and it's otherwise too close to tell if one is within that margin. Signs are counted likewise. A percentage is null where the mean size is within the margin. Agreement between methods doesn't show that they're right.", "quantities": [{"quantity": "the reaction's energy, in eV", "methods_and_checks": ["Plane-wave PAW DFT. rev-vdW-DF2 made the structures and vibrations, from starts that learned potentials proposed, and r²SCAN+rVV10, optB88-vdW and RPBE are single points on those structures. optB88-vdW is close kin to rev-vdW-DF2, so their agreement shows little, and RPBE has no dispersion, so it binds large fragments too weakly. A star marks what is adsorbed. Each fragment is alone in its cell on a clean face, where a film that grows is crowded and rough. Energies are electronic, with no zero-point energy unless they say so. Against 9 binding energies of H, O and small molecules on Ru, Rh and Ir, derived from measurements, the mean absolute error was 0.33 eV (29% of the mean size) in rev-vdW-DF2, 0.49 (43%) in r²SCAN+rVV10, 0.33 (29%) in optB88-vdW and 0.29 (25%) in RPBE. In rev-vdW-DF2, all of them were too strong. RPBE's error is mostly that of NH₃ and two alkanes, which it binds too weakly or not at all. In rev-vdW-DF2, 7 differences between them of over 0.2 eV (0.61 on average) were 25% off, and 100% had the right sign. So rev-vdW-DF2 missed our pass mark (0.2 eV and 25%, with differences under 50% off and 85% right in sign). Trends between faces are barely tested. No measured case had a halogen, a precursor or a large ligand, or was on Mo or a compound."], "members": [{"member": "Ir(111)", "rev-vdW-DF2": -0.5, "r²SCAN+rVV10": -0.59, "optB88-vdW": -0.45, "RPBE": -0.42}, {"member": "Ir(211)", "rev-vdW-DF2": -0.5, "r²SCAN+rVV10": -0.59, "optB88-vdW": -0.44, "RPBE": -0.51}, {"member": "Pt(111)", "rev-vdW-DF2": -0.58, "r²SCAN+rVV10": -0.71, "optB88-vdW": -0.54, "RPBE": -0.52}, {"member": "Ru(0001)", "rev-vdW-DF2": -0.24, "r²SCAN+rVV10": -0.31, "optB88-vdW": -0.22, "RPBE": -0.16}, {"member": "W(110)", "rev-vdW-DF2": -0.8, "r²SCAN+rVV10": -0.96, "optB88-vdW": -0.81, "RPBE": -0.83}], "agreement": {"margin": 0.05, "all methods but RPBE": {"on_each_member's_sign": {"agree": 5, "disagree": 0}, "on_each_pair's_order": {"agree": 9, "disagree": 0, "too_close_to_tell": 1}}, "all methods": {"on_each_member's_sign": {"agree": 5, "disagree": 0}, "on_each_pair's_order": {"agree": 8, "disagree": 0, "too_close_to_tell": 2}}, "r²SCAN+rVV10 against rev-vdW-DF2": {"on_each_member's_sign": {"agree": 5, "disagree": 0}, "on_each_pair's_order": {"agree": 9, "disagree": 0, "too_close_to_tell": 1}, "mean_difference": -0.108, "mean_absolute_difference_as_percent_of_the_mean_size": 20.6, "mean_absolute_difference_in_changes_between_members_as_percent_of_their_mean_size": 18.3}, "optB88-vdW against rev-vdW-DF2": {"on_each_member's_sign": {"agree": 5, "disagree": 0}, "on_each_pair's_order": {"agree": 9, "disagree": 0, "too_close_to_tell": 1}, "mean_difference": 0.032, "mean_absolute_difference_as_percent_of_the_mean_size": 6.9, "mean_absolute_difference_in_changes_between_members_as_percent_of_their_mean_size": 14.2}, "RPBE against rev-vdW-DF2": {"on_each_member's_sign": {"agree": 5, "disagree": 0}, "on_each_pair's_order": {"agree": 8, "disagree": 0, "too_close_to_tell": 2}, "mean_difference": 0.036, "mean_absolute_difference_as_percent_of_the_mean_size": 9.9, "mean_absolute_difference_in_changes_between_members_as_percent_of_their_mean_size": 25.8}}}, {"quantity": "the barrier, as the rise from the reactants to the highest of them, the top and the products, in eV", "methods_and_checks": ["Plane-wave PAW DFT. rev-vdW-DF2 made the structures and vibrations, from starts that learned potentials proposed, and r²SCAN+rVV10, optB88-vdW and RPBE are single points on those structures. optB88-vdW is close kin to rev-vdW-DF2, so their agreement shows little, and RPBE has no dispersion, so it binds large fragments too weakly. A star marks what is adsorbed. Each fragment is alone in its cell on a clean face, where a film that grows is crowded and rough. Energies are electronic, with no zero-point energy unless they say so. Against 15 barriers of small molecules on Ru, Rh, Ir and NiAl, derived from measurements (three are those of functionals that match molecular beams, one of them RPBE), the mean absolute error was 0.41 eV (46% of the mean size) in rev-vdW-DF2, 0.50 (55%) in r²SCAN+rVV10, 0.35 (39%) in optB88-vdW and 0.16 (18%) in RPBE. On average rev-vdW-DF2 put the 7 from the gas 0.56 eV (77%) too low, the 5 splittings on the surface 0.29 eV (31%) too low and the 3 recombinations 0.28 eV (22%) too high. In rev-vdW-DF2, 29 differences between them of over 0.2 eV (0.87 on average) were 58% off, and 86% had the right sign. So rev-vdW-DF2 missed our pass mark (0.2 eV and 25%, with differences under 50% off and 85% right in sign). RPBE met it. Trends between faces are barely tested. No measured case had a halogen, a precursor or a large ligand, or was on Mo or a silicide."], "members": [{"member": "Ir(111)", "rev-vdW-DF2": 0.61, "r²SCAN+rVV10": 0.6, "optB88-vdW": 0.69, "RPBE": 0.76}, {"member": "Ir(211)", "rev-vdW-DF2": 1.0, "r²SCAN+rVV10": 1.05, "optB88-vdW": 1.09, "RPBE": 1.11}, {"member": "Pt(111)", "rev-vdW-DF2": 0.81, "r²SCAN+rVV10": 0.77, "optB88-vdW": 0.9, "RPBE": 1.0}, {"member": "Ru(0001)", "rev-vdW-DF2": 0.44, "r²SCAN+rVV10": 0.45, "optB88-vdW": 0.51, "RPBE": 0.6}, {"member": "W(110)", "rev-vdW-DF2": 0.53, "r²SCAN+rVV10": 0.51, "optB88-vdW": 0.51, "RPBE": 0.52}], "agreement": {"margin": 0.05, "all methods but RPBE": {"on_each_member's_sign": {"agree": 5, "disagree": 0}, "on_each_pair's_order": {"agree": 9, "disagree": 0, "too_close_to_tell": 1}}, "all methods": {"on_each_member's_sign": {"agree": 5, "disagree": 0}, "on_each_pair's_order": {"agree": 9, "disagree": 1}}, "r²SCAN+rVV10 against rev-vdW-DF2": {"on_each_member's_sign": {"agree": 5, "disagree": 0}, "on_each_pair's_order": {"agree": 10, "disagree": 0}, "mean_difference": -0.002, "mean_absolute_difference_as_percent_of_the_mean_size": 3.8, "mean_absolute_difference_in_changes_between_members_as_percent_of_their_mean_size": 15.0}, "optB88-vdW against rev-vdW-DF2": {"on_each_member's_sign": {"agree": 5, "disagree": 0}, "on_each_pair's_order": {"agree": 9, "disagree": 0, "too_close_to_tell": 1}, "mean_difference": 0.062, "mean_absolute_difference_as_percent_of_the_mean_size": 10.3, "mean_absolute_difference_in_changes_between_members_as_percent_of_their_mean_size": 17.1}, "RPBE against rev-vdW-DF2": {"on_each_member's_sign": {"agree": 5, "disagree": 0}, "on_each_pair's_order": {"agree": 9, "disagree": 1}, "mean_difference": 0.12, "mean_absolute_difference_as_percent_of_the_mean_size": 18.3, "mean_absolute_difference_in_changes_between_members_as_percent_of_their_mean_size": 32.1}}}]}